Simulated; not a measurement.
{"formula": "ZrMnSi", "space_group": "P-62m", "property": "Bader charges", "method": {"name": "r²SCAN, with Bader's analysis of the density", "program": "our DFT code", "known_error": "In our tests on over 100 crystals, our DFT code's and VASP's mean charges of an element differed by 0.01 e in the median, and by about 0.3 e at most, in perchlorates, where our DFT code's match a calculation with all the electrons."}, "notes": ["Sites are numbered by element in the order of the structure's list, and are given only where an element's atoms differ by 0.05 e or more.", "A Bader charge is not an oxidation state: in a salt it's usually smaller, and in an alloy it also counts how the atoms share the space.", "Our own script averages the atoms' charges, and gives any maximum of the density on a bond between two like atoms of a non-metal or metalloid to those atoms.", "Electrons between the atoms, as in an electride, count as an atom's unless the density has a maximum there.", "The remaining notes are on the crystal's structure and ground state.", "r²SCAN can give a metal moments that are too large, or that the real one lacks, and can choose the wrong order.", "r²SCAN's large moments on Mn made several metals' volumes over 5% too large in our tests."], "caution": "The crystal's structure or ground state is in some doubt; see the notes after the results.", "values": {"mean_charges_e": {"Zr": 1.43, "Mn": 0.11, "Si": -1.54}, "charges_of_unlike_sites_e": {"Si1": -1.32, "Si2": -1.65}, "mean_basin_volumes_Å3": {"Zr": 14.4, "Mn": 14.0, "Si": 20.4}}, "structure": {"cell": {"a": 6.693, "c": 3.783}, "sites": [["Zr", "3f", 0.4141, 0, 0], ["Mn", "3g", 0.7575, 0, 0.5], ["Si", "1a", 0, 0, 0], ["Si", "2d", "1/3", "2/3", 0.5]], "relaxed_in": "r²SCAN", "starting_structure": "a calculated one from the Open Quantum Materials Database"}, "ground_state": {"method": "r²SCAN", "program": "our DFT code", "energy_above_hull_meV_per_atom": 10, "magnetic_order": "ferromagnetic"}, "notes_on_the_results": {"notes": ["The remaining notes are on the crystal's structure and ground state.", "The crystal lies 10 meV per atom above another structure of this formula, one from the Materials Project in space group Pnma."]}, "run_times": {"this_property": ["Our DFT code, r²SCAN single point with Bader charges (9 atoms, 832 k-points, spin-polarised): 97 s on 4 vCPUs (AMD EPYC)."]}}